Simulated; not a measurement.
{"formula": "WNCl3", "space_group": "P-1", "property": "refractive index and optical absorption", "method": {"name": "r²SCAN+rVV10 by independent particles, moved to HSE06's gap, without excitons, local fields, phonons or spin–orbit coupling", "program": "dft", "known_error": "In our tests on 54 crystals with direct gaps over 1.2 eV, it missed the refractive index measured below the gap by 3% on average, while Abbe numbers were about a quarter too high, and absorption near the edge was often only half the measured."}, "notes": ["Local fields would lower the index and the absorption most for light polarised perpendicular to its layers. In our tests on four layered semiconductors, that index less the one within the layers was 0.2 to 0.6 too high, so a large birefringence may be half the real one, and a small one many times too small or of the wrong sign. If p, d or f levels of W form a band edge, spin–orbit coupling mixes them, which can brighten a weak or forbidden transition, though not one that parity forbids, and can shrink the spread between polarisations.", "The onsets share the error of HSE06's gap. We have no test on such crystals, and in our tests on other compounds of early transition metals HSE06 was usually wider than the measured gap, mostly an edge of absorption, by 0.4 to 1.0 eV.", "Coordinates of k are in the reciprocal axes of the conventional cell.", "The remaining notes are on the crystal's structure and ground state.", "The gap of a halide in r²SCAN+rVV10 is typically 25 to 35% too narrow, by our tests."], "values": {"refractive_index_at_long_wavelengths": 2.21, "electronic_permittivity": 4.86, "refractive_index_at_589_nm": 2.39, "refractive_index_at_589_nm_by_polarisation": {"at 36° from b": 2.34, "at 18° from a": 2.41, "at 51° from c": 2.43}, "birefringence_at_long_wavelengths": 0.066, "birefringence_at_589_nm": 0.086, "abbe_number": 6.8, "onset_of_direct_absorption_at_1_per_μm_eV": 2.94, "onset_above_band_gap_eV": 0.11, "onset_of_direct_absorption_at_10_per_μm_eV": 3.09, "direct_absorption_at_589_nm_per_μm": 0, "efficiency_of_an_ideal_solar_cell_0.5_μm_thick_by_direct_absorption_percent": 5.3}, "structure": {"cell": {"a": 7.808, "b": 8.139, "c": 9.092, "alpha": 98.05, "beta": 106.27, "gamma": 112.07}, "sites": [["W", "2i", 0.0138, 0.0582, 0.2282], ["W", "2i", 0.1284, 0.3552, 0.6205], ["N", "2i", 0.063, 0.2251, 0.3927], ["N", "2i", 0.0556, 0.1638, 0.6886], ["Cl", "2i", 0.07, 0.231, 0.0458], ["Cl", "2i", 0.193, 0.652, 0.4755], ["Cl", "2i", 0.2202, 0.5835, 0.8434], ["Cl", "2i", 0.3212, 0.0631, 0.2882], ["Cl", "2i", 0.3228, 0.048, 0.8846], ["Cl", "2i", 0.4483, 0.4087, 0.6608]], "relaxed_in": "r²SCAN+rVV10", "starting_structure": "a calculated one from the Materials Project"}, "ground_state": {"method": "r²SCAN+rVV10", "program": "dft", "energy_above_hull_meV_per_atom": 3, "magnetic_order": "none"}, "notes_on_the_results": {"notes": ["Every transition is moved up by 0.76 eV, which makes the least direct gap 2.83 eV, as in HSE06. That is also its band gap.", "The transition across r²SCAN+rVV10's least direct gap, at the zone-boundary point k = (0.5, 0, 0), is weak: its Kane energy 2|p|²/m is 0.02 eV, as a mean over polarisations. The first transition at that point whose mean Kane energy is 1 eV or more lies 1.03 eV higher.", "Some polarisation reaches 1 per μm at 2.91 eV, and at 3.01 eV all of them do, a spread of 0.10 eV. The first polarisation lies at 45° from c and the last at 38° from a, 87° apart.", "Up to 10 eV, the mean ε₂, smoothed by 0.1 eV, has peaks of 7.2 at 3.7 eV, 3.5 at 5.9 eV, 3.2 at 7.0 eV and 4.0 at 8.9 eV.", "Sunlight (AM1.5G) offers 2.9 mA/cm² above the band gap of 2.83 eV, of which a film 500 nm thick on a mirror, with no reflection at its front, absorbs 2.3. With only the radiative loss of a perfect absorber with that gap, a film's efficiency would be 5.3%.", "Spin–orbit coupling, which is left out, narrows the band gap by 0.07 eV, but hardly changes the least direct one."]}, "run_times": {"this_property": ["HSE06 single point with band energies (20 atoms, 3×3×3 k-mesh, bands at 9 k-points): 33 s on 32 vCPUs (Intel Xeon).", "r²SCAN+rVV10 single point with independent-particle optics (20 atoms, 48 k-points, 190 bands, k·p interpolation between the k-points): 61 s on 16 vCPUs (Intel Xeon).", "r²SCAN+rVV10 single point with independent-particle optics (20 atoms, 48 k-points, 1 k-point for the optics, 55 empty bands): 28 s on 16 vCPUs (Intel Xeon).", "Together these used 41 vCPU-minutes."]}}